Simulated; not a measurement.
{"material": "amorphous Ti₄₃Te₅₇ oxide", "family": "optical oxide films and glasses", "design": {"base": "Te", "second": "Ti", "second_percent": 43, "third": null, "third_percent": 0, "fourth": null, "fourth_percent": 0}, "nominal_atomic_percent": {"O": 66.67, "Te": 19.0, "Ti": 14.33}, "method": "The learned potential PET-MAD-S 1.6 cooled 6 melts of about 100 atoms (starting temperature 2900 to 3500 K) at 64 to 77 K/ps, with its pressure corrected to DFT's, to 45% of their starting temperature, and then to 300 K in a few ps. r²SCAN+rVV10 then relaxed each glass's atoms and volume at 0 K. Springs kept the hot anions from pairing. So fast a quench leaves more disorder than a real glass has, and the composition may really crystallise or unmix. VASP then calculated the cells in r²SCAN+rVV10 at one k-point, without spin. A cell counts as relaxed if no force is over 0.15 eV/Å. A learned potential proposes how the ions follow a strain or a field, and directions in which it slides are pinned. That can leave one cell's modulus a fifth too high. The moduli are Voigt's averages, an upper bound. Neighbours are counted within 1.32 times the cation's usual distance to its three nearest anions, and their means are over the cations. The mean bond length averages each kind of bond's median. The formation energy is from the elements' crystals and molecules, whose runs had their own cutoff and k-meshes, with no correction. The electrons' responses are plain r²SCAN's. The spectrum is of independent electrons on a finer mesh, with the empty bands raised by HSE06's shift. Tauc's line is fitted where α is 30,000 to 200,000 per cm, and no gap is given where it ends well below the cells' lowest transitions. The index is at 633 nm, from ε∞ in a finite field, with that spectrum's dispersion.", "check_against_measurements": {"summary": "Against measurements on dense films and bulk glasses of oxides and oxynitrides, this method's mean error, and its root-mean-square error in a change, were: density 1% low and 5% (45 cases); Young's modulus 18% low and 21% (29 cases); index 1% high and 3% (34 cases); dielectric constant κ 3% low and 37% (76 cases); Tauc gap 13% low and 23% (31 cases, and 1 with no value). Over amorphous materials of all sorts, they were 1% high and 2% for 50 bond lengths, and 1% high and 13% for 53 coordination numbers. No formation energy or thermal conductivity was compared.", "properties": {"density": {"bar": "met", "least_change_taken_as_resolved": "12%"}, "Young's modulus": {"bar": "missed, with an error in a change of 21% (23% among films), against a bar of 11% and 64% for predicting no change", "least_change_taken_as_resolved": "26%"}, "refractive index": {"bar": "missed, with an error in a change of 4.1% among films, against a bar of 3.5% and 19% for predicting no change", "least_change_taken_as_resolved": "7%"}, "dielectric constant κ": {"bar": "missed, with an error in a change of 37% (45% among films), against a bar of 15% and 90% for predicting no change", "least_change_taken_as_resolved": "57%"}, "Tauc gap": {"bar": "missed, with an error in a change of 23%, against a bar of 9% and 39% for predicting no change", "least_change_taken_as_resolved": "26%"}, "mean bond length": {"bar": "missed, with an error in a change of 2.7% among films, against a bar of 2% and 22% for predicting no change", "least_change_taken_as_resolved": "4%"}, "mean coordination number": {"bar": "missed, with an error in a change of 13% (15% among films), against a bar of 10% and 69% for predicting no change", "least_change_taken_as_resolved": "17%"}}}, "density_g_per_cm3": {"mean": 4.902, "standard_error": 0.006, "cells": 6}, "youngs_modulus_gpa": {"mean": 62.306, "standard_error": 2.457, "cells": 6}, "refractive_index": {"mean": 2.273, "standard_error": 0.01, "cells": 4}, "static_dielectric_constant": {"mean": 24.95, "standard_error": 1.443, "cells": 4}, "tauc_gap_ev": {"mean": 3.486, "standard_error": 0.084, "cells": 4}, "mean_coordination": {"mean": 4.595, "standard_error": 0.048, "cells": 6}, "mean_bond_length_angstrom": {"mean": 1.939, "standard_error": 0.004, "cells": 6}, "formation_energy_ev_per_atom": {"mean": -2.034, "standard_error": 0.007, "cells": 6}, "reuss_lower_bound_on_youngs_modulus_gpa": 51.017, "neighbours": {"O": {"Te": {"number": 1.092, "median_distance_angstrom": 1.934}, "Ti": {"number": 1.205, "median_distance_angstrom": 1.943}}, "Te": {"O": {"number": 3.833, "median_distance_angstrom": 1.934}}, "Ti": {"O": {"number": 5.605, "median_distance_angstrom": 1.943}}}, "spectrum": {"note": "Near and below the gap it includes the defect states that so fast a quench leaves.", "photon_energy_ev": [2.5, 3.0, 3.5, 4.0, 4.5, 5.0, 5.5, 6.0, 6.5], "epsilon_2": [0.0, 0.0, 0.054, 0.707, 2.319, 4.109, 5.528, 5.804, 5.963]}, "notes_on_the_results": {"remarks": ["HSE06's highest filled and lowest empty levels at Γ, which may be a defect's, lie 3.88, 3.63, 3.38, 3.53 eV apart in the cells. It puts the six levels on each side of the gap 1.01 eV further apart, on average, than r²SCAN does.", "Tauc's line is fitted to the cells' mean r²SCAN spectrum of independent electrons, raised by that much, where α is 30,000 to 200,000 cm⁻¹. α first reaches 10,000 cm⁻¹ at 3.70 eV and 100,000 cm⁻¹ at 4.20 eV.", "The cells' own indices are 2.244, 2.275, 2.288, 2.284, and those cells' mean density is 4.905 g/cm³."]}, "run_times": ["melt and quench on the learned potential PET-MAD-S 1.6, 4 runs (99 atoms): 5,686 to 6,747 s each on 4 vCPUs (Intel Xeon).", "r²SCAN+rVV10 relaxation in VASP, 6 runs (99 to 102 atoms): 461 to 3,851 s each on 16 vCPUs (AMD EPYC, Intel Xeon).", "r²SCAN response to a field in VASP, 4 runs (99 to 102 atoms): 1,067 to 1,799 s each on 16 vCPUs (Intel Xeon).", "r²SCAN+rVV10 force constants in VASP, 4 runs (99 to 102 atoms): 490 to 864 s each on 16 vCPUs (AMD EPYC, Intel Xeon).", "r²SCAN+rVV10 elastic constants in VASP, 6 runs (99 to 102 atoms): 972 to 2,303 s each on 16 vCPUs (AMD EPYC, Intel Xeon).", "HSE06 levels in VASP, 4 runs (99 to 102 atoms): 238 to 332 s each on 16 vCPUs (AMD EPYC, Intel Xeon).", "r²SCAN optical spectrum in VASP, 4 runs (99 to 102 atoms): 527 to 937 s each on 16 vCPUs (AMD EPYC, Intel Xeon).", "melt and quench on the learned potential PET-MAD-S 1.6 (with VASP's single points, to correct its pressure), 2 runs (102 atoms): 7,747 to 9,757 s each on 4 vCPUs (AMD EPYC)."]}